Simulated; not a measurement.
{"formula": "Ag2ZnGeSe4", "space_group": "I-4", "property": "point defect", "of": {"defect": "interstitial H"}, "method": {"name": "r²SCAN supercell at one k-point, searched from several starting structures in PBEsol, corrected for its size, and set against HSE06's band edges", "program": "VASP 6.6.1, with our DFT code for the band edges and the permittivity, and pydefect 0.10.1 for the correction", "known_error": "Hydrogen's levels were 0.07 eV from measured ones on average in eight semiconductors; formation energies were 0.5 eV off for Schottky and Frenkel pairs, nearly all in halides, and a like calculation of neutral oxygen vacancies was 0.8 eV off."}, "notes": ["Charges from +1 to −1 were calculated, in a supercell of 48 atoms whose images lie 11.0 Å apart. There, at one mean-value k-point, away from Γ, VASP relaxed eleven defect structures with PBEsol, and then, with r²SCAN, the best at each charge that the defect held. A relaxation stops, often at its first step in the second functional, once it is predicted to gain under 4 meV more in the first or 8 meV in the second, and that gain is counted. One that runs out of steps may have up to 50 meV left. The size correction (after Kumagai and Oba) uses a static permittivity of 11.1 to 11.2 by axis.", "H₂ is taken as no richer than at 1000 K and 1 bar, and all else is at 0 K.", "Only its likeliest places were calculated, so a lower one may have been missed. Only the nearest neighbours are listed, so longer bonds may be left out.", "The remaining notes are on the crystal's structure and ground state.", "r²SCAN puts Cu's and Ag's filled d levels too high, so such a compound's gap is typically 0.6 to 1.1 eV too narrow, and can close."], "structure": {"cell": {"a": 6.005, "c": 11.012}, "sites": [["Ag", "2a", 0, 0, 0], ["Ag", "2c", 0, 0.5, 0.25], ["Zn", "2b", 0, 0, 0.5], ["Ge", "2d", 0, 0.5, 0.75], ["Se", "8g", 0.2171, 0.2576, 0.6261]], "relaxed_in": "r²SCAN", "starting_structure": "a guess, made by putting other elements into another crystal's structure, and relaxing or resizing it with learned potentials"}, "values": {"host_band_gap_eV": 1.26, "stable_charges": [1, -1], "transition_levels": [{"charges": "+1/-1", "above_valence_band_eV": 1.14, "below_conduction_band_eV": 0.12}], "formation_energy_with_fermi_level_at_valence_band_top_eV": {"+1": 0.73, "-1": 3.01}, "formation_energy_with_fermi_level_in_mid_gap_eV": 1.36, "growth_for_these_energies": {"favours_the_defect": "most", "chemical_potentials_from_elements_at_0_K_eV": {"H": -0.71}, "in_equilibrium_with": ["H₂ gas at 1000 K and 1 bar"]}}, "ground_state": {"method": "r²SCAN", "program": "our DFT code", "energy_above_hull_meV_per_atom": 0, "magnetic_order": "none"}, "notes_on_the_results": {"notes": ["Aligned by the mean electrostatic potential, HSE06's valence-band top lies 0.36 eV below r²SCAN's, and its conduction-band bottom 0.23 eV above r²SCAN's, whose gap is 0.67 eV with the supercell's settings. Unless it is said below, a deep level stays put while those edges move, so its depth changes by that edge's shift.", "The level (+1/−1) takes more than one electron at once (negative U), and there the charge 0 lies 0.11 eV higher by a hydrogen-like estimate.", "At a charge of +1, it has 1 Se at 1.53 Å. At a charge of −1, it has 1 Ge at 1.58 Å, and one Ge atom has moved 0.8 Å towards it."]}, "run_times": {"this_property": ["Our DFT code, r²SCAN single point (8 atoms, 4×4×4 k-mesh): 9 s on 4 vCPUs (AMD EPYC).", "Our DFT code, HSE06 single point with band energies (8 atoms, 75 k-points, bands at 2 k-points): 84 s on 16 vCPUs (AMD EPYC).", "Our DFT code, r²SCAN single point with band energies (8 atoms, 5×5×5 k-mesh, bands at 4 k-points): 14 s on 4 vCPUs (AMD EPYC).", "Our DFT code, r²SCAN DFPT Γ-point phonons, permittivity and Born charges with their ground state (8 atoms, 200 k-points, further k-points of its own for the field's response): 1.9 min on 16 vCPUs (AMD EPYC).", "pydefect, finite-size charge corrections, 14 runs: 2 to 3 s each on 4 vCPUs (Intel Xeon), summing to 33 s.", "Its runs, timed or not, include those on the perfect crystal, and any on an element, but not those behind its hull of competing phases."]}}